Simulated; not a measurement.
{"reaction": "[Zr(OH)₄(H₂O)₂] + C₇H₆O₃ ⇌ [Zr(C₇H₅O₃)(OH)₃(H₂O)₂] + H₂O", "what": "Exchange of hydroxide, oxide or water for C₇H₆O₃, to give Zr(IV) with 1 × salicylate, at a net charge of 0", "ligand": {"name": "salicylate", "as_a_neutral_molecule": "C₇H₆O₃", "SMILES_without_its_movable_protons,_and_with_its_donors_numbered": "[O-:1]c1ccccc1C([O-:2])=[O:3]"}, "about": "An equilibrium in water at 25 °C and infinite dilution, of the sort that decides what wet etches, cleans and polishes dissolve and keep in solution. A complex here has one central atom, and is given in its lowest form found, with whatever number of bound waters that has. Ions and ligands are crossed to fill series, so many of these species would really precipitate, polymerise or react further, or form too slowly to be seen, and none of that is considered.", "series": ["Exchange of hydroxide, oxide or water for C₇H₆O₃, to give M(IV) with 1 × salicylate, at a net charge of 0", "Exchange of hydroxide, oxide or water for L, with a charge of 0, to give Zr(IV) with 1 × L, at a net charge of 0", "Exchange of hydroxide, oxide or water for C₇H₆O₃, to give Zr(IV) with n × salicylate, at a net charge of 0", "Exchange of hydroxide, oxide or water for C₇H₆O₃, to give Zr(IV) with 1 × salicylate, at a net charge of q"], "method": {"solvent": "There are two models of the water, both inside a continuum. The fuller one gives each solute 12 explicit outer waters, beyond any that are bound to its centre. The other has no outer waters. The continuum has no hydrogen bonds, and hydrates small or highly charged ions too weakly, so without outer waters a reaction that neutralises charge is often too favourable by many powers of ten.", "structures": "The learned potential OrbMol-v2, with a cheap continuum and corrections from DFT, searched the number of bound waters, the donors, the protons' places, the shape and the conformation. The lowest forms were then relaxed in B3LYP-D4 by PySCF, in C-PCM water with SMD's radii, with def2-SVP on H to F, def2-TZVP on heavier atoms (less the main groups' f functions), and diffuse functions on N, chalcogens and halogens. They were ranked by their free energy in ωB97M-V, the main method, less 8 kJ/mol for each bound water, which is our estimate of its gain from outer waters. The lowest was given outer waters, as were any close second and any likely form with one or two more bound waters, which may last only among outer ones. The lowest of those was then taken, by that method and the potential's vibrations, or by DFT's own where those were in doubt. It's used in every method. The model with no outer waters uses the form from which that cluster was begun, which needn't be its own lowest. Except under its clusters, a species is described below as it is with no outer waters.", "outer_waters": "The learned potential searched about 250 arrangements of the outer waters on that form, and B3LYP-D4 relaxed the whole of the likeliest cluster in which the solute keeps its protons and ligands. Its vibrations are from one-sided differences of DFT's forces, less the potential's estimate of their anharmonic error. A solute X has the chemical potential of X(H₂O)₁₂, less that of (H₂O)₁₂ at a twelfth of the liquid's concentration. One minimum so stands for the liquid's many arrangements. Bound waters may come off as it relaxes, which leaves more than 12 outer ones, and those further ones are subtracted at water's own chemical potential. The solute's conformation isn't searched again among the waters, so it may keep an inner hydrogen bond that they would really open. A free ligand, or an ion with only water's ligands, usually has the mean of two or three independent searches. Any CCSD(T) value with outer waters is ωB97M-V's, plus what CCSD(T) changes in the reaction without them, in which each proton is for this counted as H₃O⁺ less H₂O. There is none if a species has another form among the waters.", "free_energies": "All methods share the terms for nuclear motion: a rigid rotor with B3LYP-D4's unscaled harmonic vibrations, from differences of its forces, with Grimme's free-rotor entropy for modes under about 100 cm⁻¹. Small imaginary wavenumbers, which waters' nearly free turns often give, count as real. The terms include the spin's multiplicity and the symmetry number, which for a complex and its clusters is that of its donors on the nearest ideal polyhedron, halved if it's chiral and its ligand isn't. A linear complex has the whole molecule's, if that is larger. Other forms, conformers and orbital degeneracy aren't counted. Solutes are at 1 mol/L, and water is the pure liquid.", "stand_ins": "So it searched again, with a closed-shell element standing in for the centre, for the outer waters of [Zr(OH)₄(H₂O)₂], and for the outer waters of [Zr(C₇H₅O₃)(OH)₃(H₂O)₂]. DFT relaxed both results with the real element, and the second was taken if it was clearly lower or a new form.", "energies": "Final energies are single points by PySCF, in the def2-TZVPD basis with density fitting, in SMD's continuum of water at 25 °C, with SMD18's radii for Br and I and at least 2 Å for each metal. Elements past Kr have def2's scalar-relativistic core potentials, and there is no other relativity, no spin–orbit coupling and no counterpoise correction. The second continuum is C-PCM, with 1.2 times the van der Waals radii (1.32 Å for H, and at least 2.4 Å for metals) and no surface tensions. The values in a vacuum are on the same structures. There most ions with two or more negative charges don't bind their last electrons, which only the basis holds in. ", "water": "With outer waters, a water molecule's chemical potential is the step from (H₂O)₁₂ to (H₂O)₁₃, by the means of about 16 searches of each. Without them, it's that of one molecule in the continuum, at 55.34 mol/L.", "properties": "Charges, spins and Wiberg's bond orders are of ωB97M-V's orbitals in SMD, in intrinsic atomic orbitals that are built on the free atoms' Hartree–Fock orbitals. The frontier levels are that calculation's too, where the lowest empty one is often a diffuse state, and the dipole is about the centre of mass.", "tests": "Of 464 species that were searched again with twice the starts, 13 came out over 14 kJ/mol lower with outer waters, which is 2.5 powers of ten in a constant, and 13 as much higher. The largest fall was 25 kJ/mol. Of 925 searches of outer waters on ions that had several, 1 ended over 25 kJ/mol above their middle one, or the lower of two. Such a stray is left out, but wouldn't be noticed in a complex with a ligand, which nearly always has only one. In 189 reactions with no outer waters, ωB97M-V/def2-QZVPPD was 2.9 kJ/mol from the main method on average (4.2% of their free energies' mean size). In 189 reactions with no outer waters, ωB97M-V by Psi4 was 0.9 kJ/mol from the main method on average (1.3% of their free energies' mean size).", "runs": "The runs below include those on rival forms, whose warnings needn't apply to the forms that are used."}, "results": [{"model": "with 12 outer waters", "equation": "[Zr(OH)₄(H₂O)₂] + C₇H₆O₃ ⇌ [Zr(C₇H₅O₃)(OH)₃(H₂O)₂] + H₂O", "known_error": "We found too few measured constants of this sort to check it. As a rough guide, this is the check of our binding constants. Against 553 binding constants that were measured, or follow from measured constants, ωB97M-V's values with 12 outer waters were 2.5 powers of ten off on average (50% of their mean size), with a mean error of +1.8.", "scatter": "Independent searches of one solute's outer waters scatter by about 6 kJ/mol, which here is a standard deviation of about 1.3 in the value.", "log₁₀ K of exchange": {"ωB97M-V": 6.9, "PBE0-D3(BJ)": 5.8, "r²SCAN-D4": 5.5}, "agreement": "The 3 methods agree in sign, and span 1.4, or 20% of ωB97M-V's value. They share the structures and the model of the water, whose errors aren't in that spread."}, {"model": "with no outer waters", "equation": "[Zr(OH)₄(H₂O)₂] + C₇H₆O₃ ⇌ [Zr(C₇H₅O₃)(OH)₃(H₂O)₂] + H₂O", "known_error": "We found too few measured constants of this sort to check it. As a rough guide, this is the check of our binding constants. Against 553 binding constants that were measured, or follow from measured constants, ωB97M-V's values with no outer waters were 9.3 powers of ten off on average (185% of their mean size), with a mean error of +9.3.", "log₁₀ K of exchange": {"ωB97M-V": 6.2, "PBE0-D3(BJ)": 6.7, "r²SCAN-D4": 6.6, "LC-ωPBE-D3(BJ)": 6.6}, "agreement": "The 4 methods agree in sign, and span 0.5, or 8% of ωB97M-V's value. They share the structures and the model of the water, whose errors aren't in that spread.", "in_another_continuum": {"ωB97M-V in C-PCM": 6.2}}], "species": [{"species": "[Zr(OH)₄(H₂O)₂]", "spin": "singlet", "coordination_number": 6, "shape": "distorted octahedral", "opposite_each_other": ["H₂O and OH", "H₂O and OH", "OH and OH"], "bonds_to_the_centre": [{"donor": "OH", "B3LYP-D4_lengths_Å": [2.015, 2.015, 2.033, 2.061], "ωB97M-V_bond_orders": [0.83, 0.83, 0.79, 0.7]}, {"donor": "H₂O", "B3LYP-D4_lengths_Å": [2.362, 2.386], "ωB97M-V_bond_orders": [0.27, 0.25]}], "ωB97M-V_charges_e": {"Zr": 1.71, "H₂O, on average": 0.15, "OH, on average": -0.51}, "most_positive_proton": {"on": "O", "ωB97M-V_charge_e": 0.434, "B3LYP-D4_bond_length_Å": 0.97}, "ωB97M-V_levels_eV": {"highest filled": -10.62, "lowest empty": 0.563}, "ωB97M-V_dipole_D": 12.21, "symmetry_number": 2, "searched": {"relaxations by the learned potential": 264, "constitutions ranked by DFT": 14}, "its_clusters_with_outer_waters": [{"hydrogen_bonds_given_to_the_outer_waters": 7, "hydrogen_bonds_taken_from_them": 5, "ωB97M-V_charge_on_them_e": 0.01, "B3LYP-D4_bonds_to_the_centre_Å": {"OH": [2.018, 2.043, 2.054, 2.1], "H₂O": [2.294, 2.315]}}, {"hydrogen_bonds_given_to_the_outer_waters": 7, "hydrogen_bonds_taken_from_them": 4, "ωB97M-V_charge_on_them_e": 0.1, "B3LYP-D4_bonds_to_the_centre_Å": {"OH": [2.018, 2.028, 2.04, 2.074], "H₂O": [2.307, 2.366]}}, {"hydrogen_bonds_given_to_the_outer_waters": 8, "hydrogen_bonds_taken_from_them": 7, "ωB97M-V_charge_on_them_e": -0.05, "B3LYP-D4_bonds_to_the_centre_Å": {"OH": [2.003, 2.031, 2.077, 2.115], "H₂O": [2.304, 2.339]}}]}, {"species": "C₇H₆O₃", "spin": "singlet", "the_ligands'_movable_protons_are_on": {"phenolic O": 1, "carboxyl O": 1}, "most_positive_proton": {"on": "O", "ωB97M-V_charge_e": 0.435, "B3LYP-D4_bond_length_Å": 0.976}, "ωB97M-V_most_negative_donor's_charge_e": -0.59, "ωB97M-V_levels_eV": {"highest filled": -8.823, "lowest empty": 0.393}, "ωB97M-V_dipole_D": 3.48, "symmetry_number": 1, "searched": {"relaxations by the learned potential": 176, "constitutions ranked by DFT": 2}, "its_clusters_with_outer_waters": [{"hydrogen_bonds_given_to_the_outer_waters": 1, "hydrogen_bonds_taken_from_them": 3, "ωB97M-V_charge_on_them_e": -0.01}, {"hydrogen_bonds_given_to_the_outer_waters": 1, "hydrogen_bonds_taken_from_them": 3, "ωB97M-V_charge_on_them_e": 0.0}, {"hydrogen_bonds_given_to_the_outer_waters": 1, "hydrogen_bonds_taken_from_them": 4, "ωB97M-V_charge_on_them_e": -0.02}]}, {"species": "[Zr(C₇H₅O₃)(OH)₃(H₂O)₂]", "spin": "singlet", "coordination_number": 6, "shape": "distorted octahedral", "opposite_each_other": ["H₂O and OH", "H₂O and OH", "OH and carboxyl O of C₇H₅O₃"], "bonds_to_the_centre": [{"donor": "carboxyl O of C₇H₅O₃", "B3LYP-D4_lengths_Å": [2.177], "ωB97M-V_bond_orders": [0.45]}, {"donor": "OH", "B3LYP-D4_lengths_Å": [1.99, 1.991, 1.999], "ωB97M-V_bond_orders": [0.89, 0.89, 0.85]}, {"donor": "H₂O", "B3LYP-D4_lengths_Å": [2.347, 2.357], "ωB97M-V_bond_orders": [0.28, 0.28]}], "ωB97M-V_charges_e": {"Zr": 1.72, "C₇H₅O₃": -0.62, "OH, on average": -0.45, "H₂O, on average": 0.13}, "the_ligands'_movable_protons_are_on": {"phenolic O": 1}, "most_positive_proton": {"on": "O", "ωB97M-V_charge_e": 0.433, "B3LYP-D4_bond_length_Å": 0.97}, "ωB97M-V_levels_eV": {"highest filled": -8.713, "lowest empty": 0.492}, "ωB97M-V_dipole_D": 8.78, "symmetry_number": 1, "searched": {"relaxations by the learned potential": 220, "constitutions ranked by DFT": 32}, "B3LYP-D4_atoms_Å": "Zr 0.000 0.000 0.000; O -2.462 4.293 3.387; C -1.956 3.366 4.226; C -2.110 3.560 5.608; C -1.602 2.624 6.504; C -0.930 1.478 6.045; C -0.776 1.283 4.678; C -1.280 2.213 3.748; C -1.114 1.994 2.296; O -0.508 0.938 1.898; O -1.574 2.845 1.475; H -2.633 4.452 5.958; H -1.730 2.787 7.577; H -0.535 0.749 6.754; H -0.258 0.399 4.301; O 1.908 -0.287 0.492; O -0.738 -1.777 0.508; O 0.405 2.276 -0.402; O 0.074 -0.161 -1.992; O -2.180 0.814 -0.376; H -2.255 3.980 2.463; H 2.715 0.203 0.283; H -1.575 -2.221 0.318; H 0.371 2.567 -1.328; H -0.260 2.812 0.083; H -0.229 0.426 -2.697; H -2.420 0.976 -1.303; H -2.291 1.670 0.090", "its_clusters_with_outer_waters": [{"hydrogen_bonds_given_to_the_outer_waters": 6, "hydrogen_bonds_taken_from_them": 5, "ωB97M-V_charge_on_them_e": 0.12, "B3LYP-D4_bonds_to_the_centre_Å": {"carboxyl O of C₇H₅O₃": [2.183], "OH": [2.007, 2.012, 2.024], "H₂O": [2.23, 2.356]}}], "the_first_cluster's_B3LYP-D4_atoms_Å": "Zr 0.000 0.000 0.000; O -2.214 4.450 3.416; C -2.233 3.305 4.130; C -2.857 3.311 5.388; C -2.895 2.148 6.152; C -2.314 0.959 5.682; C -1.699 0.949 4.436; C -1.646 2.110 3.641; C -1.003 2.081 2.308; O -0.549 0.964 1.880; O -0.924 3.146 1.629; H -3.306 4.239 5.747; H -3.383 2.167 7.130; H -2.345 0.052 6.289; H -1.246 0.035 4.051; O 1.959 -0.087 0.503; O -0.744 -1.755 0.645; O 0.346 2.267 -0.542; O 0.181 -0.391 -1.960; O -2.075 0.654 -0.489; H -1.722 4.250 2.574; H 2.599 0.538 0.118; H -1.273 -2.282 0.008; H -0.068 2.552 -1.396; H -0.095 2.781 0.188; H -0.530 -0.694 -2.565; H -2.399 0.903 -1.394; H -2.721 0.992 0.179; O -0.586 2.796 -3.057; H 0.228 2.334 -3.391; H -0.548 3.696 -3.414; O -3.178 -1.209 2.061; H -3.354 -0.253 1.978; H -2.292 -1.340 1.653; O -4.694 -1.771 -0.216; H -4.237 -1.587 0.639; H -4.886 -0.883 -0.596; O -5.200 0.818 -1.205; H -6.084 1.024 -1.589; H -4.539 1.059 -1.883; O -7.726 1.361 -2.167; H -7.840 2.288 -2.431; H -7.955 0.853 -2.962; O -1.971 -1.306 -3.492; H -1.869 -1.807 -4.315; H -2.214 -1.965 -2.790; O 3.040 2.124 -1.147; H 2.139 2.379 -0.847; H 3.600 2.897 -0.980; O -2.897 1.229 -2.962; H -2.625 0.349 -3.311; H -2.137 1.829 -3.141; O 1.631 1.279 -3.520; H 1.155 0.595 -2.978; H 2.272 1.654 -2.883; O -4.026 1.402 1.204; H -4.637 1.342 0.431; H -4.022 2.328 1.486; O 1.927 -0.111 3.274; H 2.045 -0.118 2.294; H 1.013 0.201 3.371; O -2.500 -2.868 -1.337; H -3.352 -2.505 -0.970; H -2.649 -3.818 -1.457"}], "run_times": ["a search by a learned potential (OrbMol-v2, with a cheap continuum), with single points by B3LYP-D4 in C-PCM water in PySCF, 3 runs (3 to 21 atoms): 18 to 310 s each on 8 vCPUs (AMD EPYC).", "relaxation of the likeliest forms by B3LYP-D4 in C-PCM water, in PySCF, 2 runs (16 to 18 atoms): 195 to 296 s each on 8 vCPUs (AMD EPYC, Intel Xeon).", "a search by a learned potential (OrbMol-v2, with a cheap continuum), with single points and forces by B3LYP-D4 in C-PCM water in PySCF (21 atoms): 198 s on 8 vCPUs (Intel Xeon).", "relaxation of the likeliest forms by B3LYP-D4 in C-PCM water, in PySCF (3 atoms): 17 s on 4 vCPUs (AMD EPYC).", "vibrations by B3LYP-D4 in C-PCM water, in PySCF, 2 runs (3 to 12 atoms): 5 to 289 s each on 4 vCPUs (AMD EPYC).", "def2-TZVPD single points in PySCF, in four functionals in SMD water, and in ωB97M-V also in C-PCM and a vacuum, 6 runs (3 to 18 atoms): 11 to 359 s each on 4 vCPUs (AMD EPYC).", "vibrations by B3LYP-D4 in C-PCM water, in PySCF, 6 runs (15 to 28 atoms): 162 to 1,903 s each on 16 vCPUs (AMD EPYC, Intel Xeon).", "a search for forms with more bound waters by a learned potential (OrbMol-v2, with a cheap continuum), with single points by B3LYP-D4 in C-PCM water in PySCF, 2 runs (21 to 34 atoms): 81 to 367 s each on 8 vCPUs (AMD EPYC, Intel Xeon).", "a search of outer waters by a learned potential (OrbMol-v2, with a cheap continuum), 9 runs (51 to 67 atoms): 559 to 1,597 s each on 32 vCPUs (AMD EPYC, Intel Xeon).", "relaxation with outer waters by B3LYP-D4 in C-PCM water, in PySCF, 9 runs (51 to 52 atoms): 455 to 1,216 s each on 16 vCPUs (AMD EPYC, Intel Xeon).", "a search of outer waters by a learned potential (OrbMol-v2, with a cheap continuum), with a closed-shell stand-in for the centre, 6 runs (51 to 67 atoms): 748 to 2,081 s each on 32 vCPUs (AMD EPYC, Intel Xeon).", "vibrations with outer waters by B3LYP-D4 in C-PCM water, in PySCF, 16 runs (51 to 64 atoms): 1,407 to 3,580 s each on 32 vCPUs (AMD EPYC, Intel Xeon).", "def2-TZVPD single points in PySCF, in three functionals in SMD water, 6 runs (51 to 52 atoms): 867 to 1,363 s each on 16 vCPUs (AMD EPYC, Intel Xeon).", "a search by a learned potential (OrbMol-v2, with a cheap continuum), with single points and forces by B3LYP-D4 in C-PCM water in PySCF (34 atoms): 1,053 s on 16 vCPUs (AMD EPYC).", "relaxation of the likeliest forms by B3LYP-D4 in C-PCM water, in PySCF (31 atoms): 1,196 s on 16 vCPUs (AMD EPYC).", "def2-TZVPD single points in PySCF, in four functionals in SMD water, and in ωB97M-V also in C-PCM and a vacuum, 4 runs (25 to 28 atoms): 781 to 1,090 s each on 8 vCPUs (AMD EPYC).", "relaxation with outer waters by B3LYP-D4 in C-PCM water, in PySCF, 6 runs (61 to 67 atoms): 1,263 to 7,709 s each on 32 vCPUs (AMD EPYC).", "def2-TZVPD single points in PySCF, in three functionals in SMD water, 2 runs (61 to 64 atoms): 1,619 to 2,202 s each on 32 vCPUs (AMD EPYC, Intel Xeon).", "def2-TZVPD single points in PySCF, in three functionals in SMD water (67 atoms): 1,703 s on 60 vCPUs (Intel Xeon)."]}